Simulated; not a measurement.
{"material": "Fm-3m LaH₂(110) on Pm-3m ThRh₃(110)", "family": "joints between two conductors", "design": {"substrate": "ThRh3", "film": "LaH2", "fit": 1}, "method": "One abrupt interface between two stoichiometric slabs in vacuum, at 0 K, with the film strained to the substrate. Indices are on the axes of each space group's standard setting. Each crystal was relaxed beforehand in r²SCAN+rVV10 in VASP. The learned potential PET-MAD ranked its faces and endings, and with D3 chose the arrangement, and but for magnetic metals and some other magnets set the film's thinning and inner displacements and each slab's far face, which DFT holds as they are. r²SCAN+rVV10 in our DFT code (PAW, 480 eV, dipole correction) relaxed up to 6 Å on each side of the interface, and the same atoms of each slab alone, for up to three pairs of endings. The values are those of the pair with the highest work of separation less the cost of its two cuts, which is the potential's less what the bare slabs gain in DFT.", "check_against_measurements": {"summary": "The works were compared with published values for 30 pairs. The 6 pairs of solid elements, whose values rest on estimated surface energies, were 0.27 J/m² off (root mean square), but the 24 of a metal on a carbide, nitride or boride, mostly measured as liquid drops and then raised by 28% (the median by which the solid metals' calculated surface energies exceed their liquids' measured surface tensions), were 1.3 J/m² too high on average, and their differences hardly beat predicting none (1.15 against 1.26 J/m²). The work functions of 41 faces, nearly all of elements, were 0.31 eV off, and 0.11 eV too low on average. Works between other compounds, and the distance, are unchecked. About a fifth of the library was added after this comparison: most of its magnets, ordered alloys and semimetals, every crystal of over 24 atoms, and those with Pr, Nd or a noble gas.", "properties": {"work of separation": {"bar": "missed, with an error in a change of 1.18 J/m², against a bar of 0.45 and 1.44 for predicting no change", "least_change_taken_as_resolved": "1.45 J/m²"}, "contact potential": {"bar": "missed, with an error in a change of 0.41 eV, against a bar of 0.30 and 0.82 for predicting no change", "least_change_taken_as_resolved": "0.45 eV"}}}, "warnings": ["Nothing tests how far the two crystals would react in time, or whether this interface could be grown. Other faces, endings or oxygen contents can give very different values."], "substrate": {"formula": "ThRh3", "space_group": "Pm-3m", "lattice_lengths_A": [4.095, 4.095, 4.095], "face": "(110)", "cells_in_the_ending": 1, "outer_planes_before_relaxing": "Rh₂, ThRh at 1.4 Å, Rh₂ at 2.9 Å", "on_the_relaxed_bare_face": "each element's outermost atom lies at a depth of 0.0 Å for Rh and 1.0 Å for Th", "bare_work_function_eV": 4.29}, "film": {"formula": "LaH2", "space_group": "Fm-3m", "lattice_lengths_A": [5.651, 5.651, 5.651], "face": "(110)", "cells_in_the_ending": 1, "outer_planes_before_relaxing": "LaH₂, LaH₂ at 2.0 Å", "on_the_relaxed_bare_face": "each element's outermost atom lies at a depth of 0.0 Å for H and 0.2 Å for La", "note": "The lattice lengths are the unstrained crystal's, and the bare levels the strained film's.", "bare_work_function_eV": 1.82}, "fit": "1 cell of LaH₂(110) on 1 of ThRh₃(110), with [1-10] along [001], in 23.7 Å² and 34 atoms; the film is strained by +2.5% and +2.5% in the plane and −1.0% along its normal", "values": {"work_of_separation_J_per_m2": 3.7, "shortest_distance_across_A": 1.69, "contact_potential_eV": -2.48}, "standard_errors": {}, "definitions": {"work_of_separation_J_per_m2": "The energy to part the interface into two relaxed slabs, with the film still strained.", "shortest_distance_across_A": "The shortest distance between an atom of the substrate and one of the film.", "contact_potential_eV": "The film's work function less the substrate's, on the bare faces that join."}, "search": ["the learned potential PET-MAD, with D3's dispersion, relaxed 30 placings of 3 pairs of endings, and has a work of separation of 3.83 J/m² for this one", "ThRh₃ ends, before relaxing and in one cell of its face, in Rh₂, ThRh at 1.4 Å, Rh₂ at 2.9 Å", "LaH₂ ends, before relaxing and in one cell of its face, in LaH₂, LaH₂ at 2.0 Å"], "other_endings": ["in the same DFT with ThRh₃ ending in Rh, ThRh at 1.4 Å, Rh₂ at 2.9 Å (the cut goes through a plane of Rh₂, and leaves it partly filled, with Rh), which ranks 0.91 J/m² behind: contact potential −2.05 eV and work of separation 2.87 J/m², with a bare work function of 3.87 eV for ThRh₃ and H–Rh nearest across (its joined cell's furthest atom, of H, moved 2.16 Å; less sure, for a rearranged joined cell)", "in the same DFT with ThRh₃ ending in ThRh, Rh₂ at 1.4 Å, ThRh at 2.9 Å, which ranks 1.40 J/m² behind: contact potential −1.47 eV and work of separation 2.31 J/m², with a bare work function of 3.28 eV for ThRh₃ and H–Th nearest across (its joined cell's furthest atom, of Rh, moved 0.22 Å)"], "bonding": "shortest distance across 1.69 Å (H–Rh, the film's atom first); contacts within 1.17 times their covalent radii and 0.7 Å of both atoms' shortest: H–Rh 8.4 per nm² at 1.69 Å, La–Rh 4.2 per nm² at 2.89 Å", "structure": {"cell_A": [[4.095, 0.0, 0.0], [0.0, 5.791, 0.0], [0.0, 0.0, 34.56]], "symbols": "Th Rh Rh Rh Th Rh Rh Rh Th Rh Rh Rh Th Rh Rh Rh La H H La H H La H H La H H La H H La H H", "substrate_atoms": 16, "positions_from_the_learned_potential_A": [[0.0, 0.0, 6.64], [4.09, 2.89, 6.7], [2.05, 1.41, 7.95], [2.05, 4.37, 7.95], [4.09, 2.9, 9.44], [4.09, 5.79, 9.44], [2.05, 4.34, 10.9], [2.05, 1.45, 10.9], [0.0, 5.79, 12.33], [4.09, 2.9, 12.33], [2.05, 1.46, 13.78], [2.05, 4.32, 13.78], [0.0, 2.9, 15.23], [4.09, 0.0, 15.19], [2.04, 4.35, 16.59], [2.05, 1.44, 16.59], [2.05, 2.89, 27.69], [4.09, 1.58, 27.92], [4.09, 4.2, 27.92], [4.09, 5.78, 26.01], [2.04, 4.4, 25.95], [2.04, 1.38, 25.95], [2.05, 2.89, 23.98], [4.09, 1.44, 23.98], [4.09, 4.33, 23.98], [4.09, 5.79, 22.02], [2.04, 4.38, 21.99], [2.04, 1.41, 21.99], [2.04, 2.9, 19.98], [4.09, 1.54, 20.11], [4.08, 4.25, 20.11], [4.09, 0.0, 18.03], [2.04, 4.43, 18.28], [2.04, 1.37, 18.28]], "relaxed_positions_A": [[0.0, 0.0, 6.64], [4.09, 2.89, 6.7], [2.05, 1.41, 7.95], [2.05, 4.37, 7.95], [4.09, 2.9, 9.44], [4.09, 5.79, 9.44], [2.05, 4.34, 10.9], [2.05, 1.45, 10.9], [-0.0, 5.79, 12.34], [4.09, 2.89, 12.32], [2.05, 1.47, 13.79], [2.05, 4.32, 13.79], [-0.0, 2.89, 15.27], [4.09, -0.0, 15.21], [2.04, 4.35, 16.56], [2.04, 1.44, 16.56], [2.05, 2.9, 27.69], [4.09, 1.59, 27.92], [4.09, 4.2, 27.92], [4.09, 5.79, 26.01], [2.04, 4.4, 25.95], [2.04, 1.39, 25.95], [2.04, 2.89, 23.98], [4.09, 1.45, 23.98], [4.09, 4.34, 23.97], [4.09, 5.79, 22.01], [2.04, 4.37, 22.02], [2.04, 1.42, 22.02], [2.04, 2.89, 20.02], [4.09, 1.53, 20.1], [4.09, 4.25, 20.1], [4.09, -0.0, 18.1], [2.04, 4.4, 18.25], [2.04, 1.39, 18.25]], "largest_force_eV_per_A": 0.018}, "run_times": ["structure search with the learned potential PET-MAD and D3 (34 atoms): 105 s on 16 vCPUs (AMD EPYC).", "r²SCAN+rVV10 relaxation of a slab in our DFT code, 7 runs (16 to 34 atoms): 25 to 159 s each on 16 vCPUs (AMD EPYC, Intel Xeon).", "r²SCAN+rVV10 single point of a slab in our DFT code, 7 runs (16 to 34 atoms): 17 to 112 s each on 16 vCPUs (AMD EPYC, Intel Xeon)."]}